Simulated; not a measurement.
{"formula": "Sr2IrO4", "space_group": "I4_1/acd", "property": "electric field gradients and quadrupole couplings", "method": {"name": "r²SCAN", "program": "dft", "known_error": "These runs use the DFT code's usual PAW data, as the ground state did."}, "notes": ["The gradients are for atoms at rest. Vzz is the tensor's principal value of largest size. A coupling is the size of eQVzz/h, for the isotope's tabulated quadrupole moment Q (Stone, IAEA, INDC(NDS)-0833, 2021). A site's number counts its element's sites in the structure's order.", "Spin–orbit coupling is left out, which can move the gradients at and beside Ir. In our tests it moved some heavy elements' by next to nothing, and Bi's in Bi₂Se₃ by over half.", "The gradients are those of the magnetic state, whose order, uneven filling of the orbitals or slight distortion can give a site a gradient or an asymmetry that the structure's symmetry forbids. Where it makes a site's atoms differ, the largest is given. An NQR line leaves out the hyperfine field of that order, which would split it.", "The gradient at Ir depends on how its open d shell is filled, which spin–orbit coupling, left out here, can change. In our tests on four salts of Fe with nearly degenerate d orbitals, the splittings were mostly 1.6 to 3 times too large.", "The remaining notes are on the crystal's structure and ground state.", "Without a U, r²SCAN can turn an insulating oxide or halide with moments into a metal.", "The magnetic orders were compared without spin–orbit coupling, which is strong on Ir, and can change which is lowest.", "r²SCAN can give a metal moments that are too large, or that the real one lacks, and can choose the wrong order."], "caution": "Some of these results are doubtful; see the notes after them.", "values": {"sites": {"Sr": {"Vzz_1e21_V_per_m2": 6.47, "asymmetry": 0.99, "isotope": "87Sr", "quadrupole_coupling_size_MHz": 47.7, "highest_NQR_line_MHz": 7.27}, "Ir": {"Vzz_1e21_V_per_m2": 6.21, "asymmetry": 0.0, "Vzz_axis": "along c (towards a neighbouring O)", "isotope": "191Ir", "quadrupole_coupling_size_MHz": 123, "highest_NQR_line_MHz": 61.3}, "O1": {"Vzz_1e21_V_per_m2": 8.42, "asymmetry": 0.01, "isotope": "17O", "quadrupole_coupling_size_MHz": 5.21, "highest_NQR_line_MHz": 1.56}, "O2": {"Vzz_1e21_V_per_m2": 12.3, "asymmetry": 0.12, "isotope": "17O", "quadrupole_coupling_size_MHz": 7.59, "highest_NQR_line_MHz": 2.27}}}, "structure": {"origin_choice": 2, "cell": {"a": 5.477, "c": 25.912}, "sites": [["Sr", "16d", 0, 0.25, 0.0504], ["Ir", "8a", 0, 0.25, 0.375], ["O", "16d", 0, 0.25, 0.2953], ["O", "16f", 0.1954, 0.4454, 0.125]], "relaxed_in": "r²SCAN", "starting_structure": "a measured one from the Crystallography Open Database"}, "ground_state": {"method": "r²SCAN", "program": "dft", "energy_above_hull_meV_per_atom": 7, "magnetic_order": "ferromagnetic", "kind_of_order_is_decided_in_this_method": false}, "notes_on_the_results": {"notes": ["By Löwdin's projections in the DFT code, Ir's d orbitals hold 7.04 electrons, and dxy + dx²−y² − (dxz + dyz)/2 − dz² is +0.04, with z along the axis of Vzz. These counts move charge from anions to cations, so they compare only between sites with like neighbours, and to about 0.03 electron. A positive imbalance makes Vzz more positive, but uneven p orbitals, which aren't counted, often outweigh it.", "The gradient at Ir is less sure than the known error says.", "At Sr, O1 and O2, a coarser mesh of k-points may change the gradient by up to a quarter, or by 0.04 × 10²¹ V/m² where it is small.", "Where the asymmetry is near 1, Vzz's sign and axis say little.", "The remaining notes are on the crystal's structure and ground state.", "The magnetic order is undecided, since the lowest states are too close to rank with confidence.", "The Ir ions lie on a symmetry axis and, by a rough count from the net moment, may have their d level partly filled. Uniform strains that split it led to no clearly lower state, but no run started from a Jahn–Teller distortion that alternates from ion to ion. So r²SCAN could have missed a gap that needs such a distortion, or an order of the orbitals or charges.", "The ground state's Fermi level lies about 0.7 eV below a gap of about 0.8 eV, with 4 holes between them for every 28 atoms."]}, "run_times": {"this_property": ["r²SCAN single point with electric field gradients (28 atoms, 256 k-points, spin-polarised): 3.3 min on 4 vCPUs (Intel Xeon).", "r²SCAN single point with electric field gradients on a coarser k-mesh as a check (28 atoms, 128 k-points, spin-polarised): 57 s on 4 vCPUs (Intel Xeon).", "r²SCAN single point (28 atoms, 256 k-points, spin-polarised): 63 s on 16 vCPUs (AMD EPYC).", "Together these used 34 vCPU-minutes."]}}